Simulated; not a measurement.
{"formula": "Fe4Rh5Au", "space_group": "P4/mmm", "property": "magnetocrystalline anisotropy and orbital moments", "method": {"name": "r²SCAN with spin–orbit coupling, in the projected form, by second variation, summed by tetrahedra", "program": "dft", "known_error": "On 20 ferromagnetic metals in our tests, given their measured structures and orders, it had the measured easy direction for 16 and the anisotropy constant within a factor of two for 10, but another order can reverse its sign. r²SCAN has no unique form for spins that can tilt. On 60 random magnets with small cells, in the DFT code but with smearing, older PAW data and coarser k-meshes, the spin–orbit part in its multicollinear form, which we trust less, differed from the projected form's by a median of 21%, and had the other sign for 6. In the projected form, second variation came within 10% of self-consistent runs for 56 of the 58 of those that had both."}, "notes": ["The anisotropy field is 2K/M, the magnetic hardness is √(K/μ₀M²), and the bound on the energy product is for a coercivity as large as that field.", "With so heavy an element, second variation can be a third off a self-consistent result.", "The anisotropy is for 0 K, and includes the dipolar energy. We haven't tested the orbital moments against measurements.", "An element's sites are numbered as they come in the structure.", "The remaining notes are on the crystal's structure and ground state.", "r²SCAN puts the magnetic metals Cr, Fe and Co too low in energy beside many of their compounds, so one that has been made can seem unstable, most of all where that element is among its competing phases.", "The magnetic orders were compared without spin–orbit coupling, which is strong on Rh, and can change which is lowest.", "r²SCAN can give a metal moments that are too large, or that the real one lacks, and can choose the wrong order."], "caution": "The crystal's structure or ground state is in some doubt; see the notes after the results.", "structure": {"cell": {"a": 2.999, "c": 15.49}, "sites": [["Fe", "2g", 0, 0, 0.0974], ["Fe", "2g", 0, 0, 0.2926], ["Rh", "1c", 0.5, 0.5, 0], ["Rh", "2h", 0.5, 0.5, 0.1918], ["Rh", "2h", 0.5, 0.5, 0.3788], ["Au", "1b", 0, 0, 0.5]], "relaxed_in": "r²SCAN", "starting_structure": "a calculated one from the Alexandria database"}, "values": {"anisotropy_constant_MJ_per_m3": 0.58, "anisotropy_energy_meV_per_magnetic_atom": 0.13, "easy_axis": "c", "direction_is_clear_of_the_k_point_error": true, "anisotropy_field_T": 0.94, "magnetic_hardness_parameter": 0.55, "bound_on_the_energy_product_kJ_per_m3": 475, "spin_magnetisation_T": 1.55, "orbital_moments_μB": {"spins along c": {"Fe1": 0.065, "Fe2": 0.063, "Rh1": 0.069, "Rh2": 0.066, "Rh3": 0.057, "Au": 0.024}, "spins along a": {"Fe1": 0.066, "Fe2": 0.06, "Rh1": 0.068, "Rh2": 0.068, "Rh3": 0.053, "Au": 0.019}}}, "ground_state": {"method": "r²SCAN", "program": "dft", "energy_above_hull_meV_per_atom": 1, "magnetic_order": "ferromagnetic"}, "notes_on_the_results": {"notes": ["Spin–orbit coupling is added to the collinear state by second variation. In r²SCAN the spin moments within atomic spheres are Fe1 3.46, Fe2 3.39, Rh1 1.11, Rh2 1.10, Rh3 0.95 μB. The magnetic atoms are taken to be those of Fe1 and Fe2.", "The easy axis is c. Spins at right angles to it, along a, cost 0.125 meV per magnetic atom more, so K = 0.58 MJ/m³, to within about 0.04 from the k-points and how they are summed.", "In meV per magnetic atom, the energy along a less that along c is made of +0.165 from spin–orbit coupling in second variation with smearing, +0.002 from removing the smearing and −0.042 from the dipolar fields between the atoms (without a sample's shape). Half the change in each element's spin–orbit energy is Fe +0.025, Rh +0.029, Au +0.108. That splits what two elements cause together equally between them, and would add up to the first part if second order were exact.", "Orbital moments are means over a site's atoms, projected on orthogonalised (Löwdin) atomic orbitals, in second variation, and positive where parallel to the atom's spin.", "The dipolar part is summed over the spin density of the run without spin–orbit coupling. It leaves out each atom's field on itself, taking an atom to be all the points that lie nearest to it. With touching spheres as the atoms, it would be −0.041 meV per magnetic atom, in place of −0.042.", "In its projected form, r²SCAN sees the spin density only along the direction that is being tested, so a tilt of the spins away from that direction has no exchange field.", "The finest k-mesh has 13,689 points. The directions' energies are summed on it by tetrahedra, which have no smearing but converge more slowly with the k-mesh. The density, the spin and orbital moments and the elements' shares have a Gaussian smearing of 0.1 eV. The PAW data and the cutoff, of 561 eV, are the defaults of the DFT code.", "The remaining notes are on the crystal's structure and ground state.", "The crystal's relaxation moved far from the starting structure."]}, "run_times": {"this_property": ["r²SCAN single point (10 atoms, 507 k-points, spin-polarised): 20 s on 8 vCPUs (Intel Xeon).", "NumPy and SciPy, dipolar sum over the spin density: 4 s on 8 vCPUs (Intel Xeon).", "r²SCAN single point with force-theorem magnetic anisotropy, continued from the converged state, 2 runs (10 atoms, 507 k-points, spin-polarised): 8.9 min (4,056-point k-mesh for the non-self-consistent bands) and 25 min (13,689-point k-mesh for the non-self-consistent bands) on 8 vCPUs (Intel Xeon).", "Together these used 4.6 vCPU-hours."]}}